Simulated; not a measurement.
{"formula": "CoNi2Bi2S2", "space_group": "C2/m", "property": "relaxed structure and formation energy", "method": {"name": "r²SCAN", "program": "dft", "known_error": "On magnetic metals in our tests, it missed measured formation enthalpies by 0.08 eV per atom and volumes by 2% on average. Its competing phases and elements may have used any of our builds. Put on one zero, their energies agreed within 0.13 meV per atom in nine of ten, but about one magnetic run in fifty ended in another state."}, "notes": ["A learned potential took the relaxation's first steps, and DFT finished it. No distortion of lower symmetry was looked for, except any that an order of spins or orbitals brings, so the crystal may be unstable against one.", "The values with spin–orbit coupling rest on a further run, with no atom moved and the spins started along c. All the others leave it out. In our tests on four compounds of Pb, formation energies lay 0.12 eV per atom below measured enthalpies on average without the coupling, and 0.03 below with it.", "The hull is built from a list of measured and predicted phases of these elements, in the same method. Most of those were relaxed by a learned potential and then loosely by DFT, which in a few left the potential's cell as it was.", "In our tests the cohesive energies of 22 transition metals missed by 0.4 eV per atom on average, and a compound carries its elements' errors in proportion.", "Without spin–orbit coupling, which lowers free atoms of Tl, Pb, Bi and Po, the cohesive energy is too high.", "The states at the Fermi level are averaged over about 0.1 eV.", "A label such as Ni1 counts that element's sites, in the structure's order.", "Our list of phases has no other structure of this formula, so none was compared.", "r²SCAN can give a metal moments that are too large, or that the real one lacks, and can choose the wrong order."], "structure": {"cell": {"a": 10.973, "b": 8.096, "c": 7.968, "beta": 133.66}, "sites": [["Co", "4e", 0.25, 0.25, 0], ["Ni", "4g", 0, 0.2669, 0], ["Ni", "4i", 0.2668, 0, 0.2764], ["Bi", "4i", 0.0117, 0, 0.7771], ["Bi", "4i", 0.4994, 0, 0.7508], ["S", "8j", 0.229, 0.2318, 0.7092]], "relaxed_in": "r²SCAN", "before_relaxation": {"source": "a calculated one, made by putting other elements into a structure from the Materials Project or the Crystallography Open Database and relaxing it with the learned potential PET-OMat", "space_group": "C2/m", "cell": {"a": 10.925, "b": 8.169, "c": 7.824, "beta": 132.91}, "sites": [["Co", "4e", 0.25, 0.25, 0], ["Ni", "4g", 0, 0.2502, 0], ["Ni", "4i", 0.248, 0, 0.2476], ["Bi", "4i", 0.0139, 0, 0.7552], ["Bi", "4i", 0.4988, 0, 0.7531], ["S", "8j", 0.2314, 0.2356, 0.7072]]}}, "values": {"formation_energy_eV_per_atom": -0.262, "energy_above_hull_meV_per_atom": 49, "cohesive_energy_eV_per_atom": 3.76, "band_gap_eV": 0.0, "states_at_fermi_level_per_eV_per_atom": 0.29, "unenhanced_sommerfeld_coefficient_mJ_per_K2_per_mol_of_atoms": 0.69, "density_g_per_cm3": 8.54, "volume_Å3_per_atom": 18.29, "magnetic_order": "antiferromagnetic", "kind_of_order_is_decided_in_this_method": true, "net_moment_μB_per_formula_unit": 0.0, "formation_energy_with_spin_orbit_eV_per_atom": -0.233, "band_gap_with_spin_orbit_eV": 0.0, "states_at_fermi_level_with_spin_orbit_per_eV_per_atom": 0.4, "dimensions_of_bonding": 3, "is_polar": false, "nearest_neighbours_Å": {"Co–S": 2.17, "Ni–S": 2.17, "Ni–Bi": 2.72, "Co–Bi": 2.77}, "neighbours": {"Co": "2 S at 2.17 Å (180° apart), 2 Ni at 2.75 Å and 4 Bi (2 at 2.77 and 2 at 2.84 Å)", "Ni1": "2 S at 2.17 Å (179° apart), 4 Bi (2 at 2.74 and 2 at 2.86 Å) and 2 Co at 2.75 Å", "Ni2": "2 S at 2.17 Å (175° apart) and 4 Bi at 2.72 to 2.88 Å", "Bi1": "2 Co at 2.77 Å, 4 Ni (1 at 2.78, 2 at 2.86 and 1 at 2.88 Å) and 4 S (2 at 3.36 and 2 at 3.37 Å) [2 more S at 3.51 Å]", "Bi2": "4 Ni (1 at 2.72 and 3 at 2.74 Å), 2 Co at 2.84 Å and 6 S (2 at 3.33, 2 at 3.43 and 2 at 3.51 Å) [2 more S at 3.63 Å]", "S": "2 Ni at 2.17 Å, 1 Co at 2.17 Å and 6 Bi at 3.33 to 3.51 Å"}, "shortest_distances_of_other_pairs_Å": {"Ni–Ni": 3.03, "Bi–Bi": 3.73}, "lowest_mixture_of_other_formulas": [{"formula": "Ni3Bi2S2", "space_group": "C2/m", "share_of_atoms": 0.462, "formation_energy_eV_per_atom": -0.318, "structure_is_from": "the Materials Project"}, {"formula": "CoS", "space_group": "F-43m", "share_of_atoms": 0.286, "formation_energy_eV_per_atom": -0.51, "structure_is_from": "our own calculations"}, {"formula": "Ni8Bi8S", "space_group": "P2_12_12", "share_of_atoms": 0.187, "formation_energy_eV_per_atom": -0.095, "structure_is_from": "the Materials Project"}, {"formula": "Bi", "share_of_atoms": 0.066}], "energy_above_that_mixture_meV_per_atom": 49}, "notes_on_the_results": {"notes": ["Through its 4 S, Bi1 shares a face with 1 Bi, and edges with 6 Bi. Through its 6 S, Bi2 shares a face with 1 Bi, edges with 8 Bi, and corners with 4 Bi (Bi–S–Bi 171°). That count leaves out Co and Ni.", "The formation energy is relative to ferromagnetic fcc Co (lower in r²SCAN than its usual form), ferromagnetic fcc Ni, rhombohedral Bi and orthorhombic S₈.", "Its electrons could fill whole bands, but these overlap the next by at least 0.70 eV."]}, "run_times": {"relaxation_and_ground_state": ["The learned potential PET-OMat, first guess at the structure, which DFT may not use (14 atoms): 12 s on 4 vCPUs (AMD EPYC).", "r²SCAN single point, 10 runs: from 8 s (14 atoms, 36 k-points, spin-polarised) to 7.5 min (28 atoms, 180 k-points, spin-polarised) on 4 vCPUs, summing to 21 min.", "r²SCAN single point, 4 runs (spin-polarised): from 17 s (14 atoms, 150 k-points, light settings) to 45 s (14 atoms, 360 k-points) on 16 vCPUs, summing to 2.0 min.", "r²SCAN single point (28 atoms, 72 k-points, spin-polarised, light settings): 3 s on one H100 GPU.", "r²SCAN relaxation (14 atoms, 180 k-points, spin-polarised, 8 steps): 2.4 min on 16 vCPUs (Intel Xeon).", "r²SCAN relaxation (28 atoms, 90 k-points, spin-polarised, 5 steps): 6 s on one H100 GPU.", "r²SCAN single point with band energies (28 atoms, 180 k-points, bands at 161 k-points, spin-polarised): 3.0 min on 16 vCPUs (AMD EPYC).", "r²SCAN single point with density of states (28 atoms, 36 k-points, 288-point k-mesh for the density of states, spin-polarised): 5 s on one H100 GPU.", "r²SCAN+SOC single point with density of states (28 atoms, 36 k-points, 288-point k-mesh for the density of states): 4.5 min on 16 vCPUs (Intel Xeon).", "Together these used 4.6 vCPU-hours and 15 s of an H100."]}}